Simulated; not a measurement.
{"formula": "Ca3SnO", "space_group": "Pm-3m", "property": "self-trapping of a carrier as a small polaron", "of": {"carrier": "electron"}, "method": {"name": "r²SCAN supercell at one k-point, searched from several distortions in PBEsol, with the carrier's self-interaction avoided by taking its energy from an orbital of the distorted, neutral cell and its forces from a run with a twentieth of it", "program": "VASP 6.6.1, with our DFT code for the permittivities", "known_error": "In 34 cases in oxides and halides, of which only three were free holes, it agreed with measurement on whether a carrier traps itself."}, "notes": ["A starting distortion around a single atom was calculated for Ca, and for no other element.", "The values leave out spin–orbit coupling.", "The remaining notes are on the crystal's structure and ground state.", "With spin–orbit coupling a gap in r²SCAN is usually too narrow, so it needn't be nearer the real one than the gap without."], "caution": "The crystal's structure or ground state is in some doubt; see the notes after the results.", "values": {"trapping_energy_eV": 0.0}, "structure": {"cell": {"a": 4.817}, "sites": [["Ca", "3c", 0, 0.5, 0.5], ["Sn", "1a", 0, 0, 0], ["O", "1b", 0.5, 0.5, 0.5]], "relaxed_in": "r²SCAN", "starting_structure": "a measured one from the Crystallography Open Database"}, "ground_state": {"method": "r²SCAN", "program": "our DFT code", "energy_above_hull_meV_per_atom": 0, "magnetic_order": "none"}, "notes_on_the_results": {"notes": ["The supercell has 50 atoms, and its images lie 10.8 Å apart. In that cell, at one mean-value k-point, away from Γ, VASP relaxed two starting distortions with PBEsol, in which none bound the electron, and then the likeliest of them with r²SCAN. In r²SCAN, at that k-point, the undistorted cell's lowest empty orbital is 83% on Ca and 17% on Sn, counting only what lies within spheres about the atoms, which would miss much of it if it is s-like.", "No self-trapped electron was found. From the likeliest starting structure it spread too far to count as localised in both functionals, even when the forces that it exerts on the atoms were artificially increased. So the trapping energy is given as 0. A large polaron, wider than the cell, isn't ruled out.", "The remaining notes are on the crystal's structure and ground state.", "In r²SCAN, a gap as narrow as this crystal's is often half the real one, or less."]}, "run_times": {"this_property": ["Our DFT code, r²SCAN DFPT permittivity and Born charges with their ground state (5 atoms, 5×5×5 k-mesh): 31 s on 4 vCPUs (AMD EPYC).", "Our DFT code, r²SCAN DFPT Γ-point phonons with their ground state (5 atoms, 5×5×5 k-mesh): 1.7 min on 4 vCPUs (AMD EPYC)."]}}